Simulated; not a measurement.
{"formula": "CdAl4As4S", "space_group": "R3m", "property": "effective masses", "method": {"name": "r²SCAN without spin–orbit coupling or phonons, as the bare bands' conductivity masses, averaged over each edge's carriers at 300 K", "program": "The DFT code and BoltzTraP2 26.3.1", "known_error": "In our tests against HSE06 with spin–orbit coupling, r²SCAN's mean masses were 8% off for the electrons of 12 semiconductors and 13% off for the holes of nine, which were mostly too light."}, "notes": ["A carrier's mass is the harmonic mean over directions.", "The distance to the next band is the least at one k-point, among the states within 0.1 eV of the edge.", "Spin–orbit coupling splits a degenerate valence top, and can make the holes' density-of-states mass lighter.", "Coordinates of k are in the reciprocal axes of the conventional cell.", "The remaining notes are on the crystal's structure and ground state.", "The gap in r²SCAN is typically 20 to 30% too narrow, by our tests."], "structure": {"cell": {"a": 4.029, "c": 49.658}, "sites": [["Cd", "3a", 0, 0, 0], ["Al", "3a", 0, 0, 0.1995], ["Al", "3a", 0, 0, 0.4012], ["Al", "3a", 0, 0, 0.5988], ["Al", "3a", 0, 0, 0.8002], ["As", "3a", 0, 0, 0.1498], ["As", "3a", 0, 0, 0.549], ["As", "3a", 0, 0, 0.7505], ["As", "3a", 0, 0, 0.948], ["S", "3a", 0, 0, 0.3555]], "relaxed_in": "r²SCAN", "starting_structure": "a calculated one, made by putting other elements into a structure from the Materials Project or the Crystallography Open Database and relaxing it with the learned potential PET-OMat"}, "values": {"electron_mass_mₑ": 0.37, "electron_masses_by_direction_mₑ": {"in the ab plane": 0.32, "along c": 0.5}, "electron_density_of_states_mass_mₑ": 0.87, "effective_density_of_conduction_states_at_300_K_per_cm3": 2e+19, "conduction_bottom_at": "zone-boundary point k = (0, 0.5, 1)", "distance_to_the_next_conduction_band_eV": 0.45, "hole_mass_mₑ": 0.83, "hole_masses_by_direction_mₑ": {"in the ab plane": 0.57, "along c": 12}, "hole_density_of_states_mass_mₑ": 1.7, "effective_density_of_valence_states_at_300_K_per_cm3": 5.8e+19, "valence_top_at": "Γ", "distance_to_the_next_valence_band_eV": 0.0}, "ground_state": {"method": "r²SCAN", "program": "dft", "energy_above_hull_meV_per_atom": 0, "magnetic_order": "none"}, "notes_on_the_results": {"notes": ["Two bands meet at the valence top."]}, "run_times": {"this_property": ["r²SCAN single point with band energies (10 atoms, 49 k-points, bands at 28 k-points): 8 s on 4 vCPUs (AMD EPYC).", "r²SCAN single point with band energies, 5 runs (10 atoms, 49 k-points): from 11 s (bands at 151 k-points) to 23 s (bands at 320 k-points) on 16 vCPUs, summing to 90 s.", "BoltzTraP2, band interpolation and Boltzmann transport (10 atoms, 7 bands, 642 irreducible k-points): 12 s on 4 vCPUs (Intel Xeon).", "Together these used 25 vCPU-minutes."]}}